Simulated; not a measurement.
{"formula": "BaRh2B2", "space_group": "I4/mmm", "property": "surface energy and work function", "of": {"face": "(1 0 1)", "termination": "B, with Rh at 0.25 Å beneath it as cut"}, "method": {"name": "r²SCAN on a slab", "program": "dft", "known_error": "In our r²SCAN tests, work functions were 0.2 eV too low on average and up to 0.7 (37 faces of 16 crystals), and five elements' mean surface energies within 21% of measurement; compounds' are untested."}, "notes": ["Those differ slightly, which adds to the error of any difference between the runs, and can by itself fail a check.", "The surface stress is rough: in our test on one face of a metal, it went from 0.8 to 1.9 N/m with the mesh and the thickness.", "The slab is bare and stoichiometric. A learned potential (PET-OMat) chose its cut and starting positions, from which r²SCAN relaxed it. A reconstruction may have been missed, and no other thickness was tried."], "caution": "The crystal's structure or ground state is in some doubt; see the notes after the results.", "structure": {"cell": {"a": 3.909, "c": 11.441}, "sites": [["Ba", "2a", 0, 0, 0], ["Rh", "4d", 0, 0.5, 0.25], ["B", "4e", 0, 0, 0.3172]], "relaxed_in": "r²SCAN", "starting_structure": "a measured one from the Crystallography Open Database", "slab": {"atoms": 20, "thickness_A": 14.8, "surface_cell": {"a": 3.91, "b": 6.35, "gamma": 107.9}}}, "values": {"surface_energy_J_per_m2": 1.49, "work_function_eV": 3.86, "tensile_surface_stress_averaged_over_directions_N_per_m": 0.0, "outer_atoms_move_out_from_slab_middle_A": {"B": -0.13}}, "ground_state": {"method": "r²SCAN", "program": "dft", "energy_above_hull_meV_per_atom": 0, "magnetic_order": "none"}, "notes_on_the_results": {"notes": ["The cut breaks 16.9 Ba–B (3.47 Å), 8.5 Ba–Rh (3.46 Å), 8.5 Rh–B (2.10 Å), 8.5 Rh–Rh (2.76 Å) and 4.2 Ba–Ba (3.91 Å) bonds per nm², for the two new faces together.", "Another cut of this face gives 1.56 J/m².", "The remaining notes are on the crystal's structure and ground state.", "Learned potentials relaxed some other structures of this formula and put them higher, and DFT didn't calculate them, so one may still be lower."]}, "run_times": {"this_property": ["The learned potential PET-OMat, first guess at the structure, which DFT may not use (5 atoms): 10 s on 4 vCPUs (AMD EPYC).", "The learned potential PET-OMat, screening and relaxations of candidate slabs, 3 runs (at most 112 atoms): from 28 s (1 face) to 1.8 min (12 faces) on 16 vCPUs (AMD EPYC), summing to 3.0 min.", "r²SCAN relaxation in a fixed cell, 4 runs (cell with vacuum): from 25 s (20 atoms, 60 k-points, 6 steps) to 56 s (30 atoms, 50 k-points, 5 steps) on 16 vCPUs (AMD EPYC), summing to 2.6 min.", "r²SCAN single point (30 atoms, 100 k-points, cell with vacuum): 87 s on 16 vCPUs (AMD EPYC).", "r²SCAN single point, 5 runs: from 18 s (10 atoms, 1,200 k-points) to 60 s (40 atoms, 63 k-points, cell with vacuum) on 16 vCPUs (AMD EPYC), summing to 3.4 min.", "r²SCAN single point, 2 runs (5 atoms): 45 s (3,528 k-points) and 64 s (2,352 k-points) on 4 vCPUs (AMD EPYC).", "Together these used 2.9 vCPU-hours.", "These runs were for 4 cuts of its faces together."]}}